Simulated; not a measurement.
{"material": "amorphous Hf₆₃La₃₇ oxide", "nominal_atomic_percent": {"Hf": 22.38, "La": 13.14, "O": 64.48}, "how_its_cells_were_made": "The learned potential PET-MAD-S 1.6 cooled 6 melts of about 101 atoms (starting temperature 4300 to 4500 K) at 96 to 99 K/ps, with its pressure corrected to DFT's, to 45% of their starting temperature, and then to 300 K in a few ps. VASP, in r²SCAN+rVV10 without spin, then relaxed each glass's atoms and volume at 0 K. Springs kept the hot anions from pairing. So fast a quench leaves more disorder than a real glass has, and the composition may really crystallise or unmix.", "cell": "Number 4 of 6. One cell's values scatter about the glass's.", "atoms_in_the_cell": {"Hf": 22, "La": 12, "O": 62}, "structure": {"method": "A learned potential's quench, last relaxed in r²SCAN+rVV10 by our DFT code.", "cubic_cell_side_angstrom": 10.904, "positions_angstrom": {"Hf": [[5.64, 0.68, 2.98], [4.56, 7.93, 4.36], [6.32, 7.88, 1.71], [7.93, 3.4, 1.35], [5.07, 9.17, 9.3], [8.84, 0.85, 3.45], [2.28, 10.55, 4.5], [10.86, 4.29, 2.58], [2.29, 5.83, 4.62], [10.74, 10.08, 6.38], [8.19, 10.7, 8.02], [3.15, 2.62, 3.78], [1.82, 6.29, 0.5], [1.84, 3.52, 9.91], [6.19, 6.43, 7.0], [0.18, 8.86, 10.0], [8.0, 10.55, 0.38], [8.29, 5.84, 3.82], [5.2, 4.71, 2.29], [9.14, 2.69, 9.22], [4.94, 0.23, 6.36], [7.94, 8.99, 5.03]], "La": [[3.71, 3.44, 7.04], [7.31, 3.08, 6.09], [2.39, 7.51, 7.73], [5.3, 1.76, 10.25], [0.58, 1.2, 1.18], [2.24, 0.44, 8.78], [0.1, 2.81, 6.07], [8.81, 6.49, 10.63], [9.71, 6.26, 6.99], [3.23, 9.58, 1.23], [10.85, 8.31, 3.17], [5.02, 5.55, 10.01]], "O": [[3.5, 0.57, 2.99], [7.23, 10.51, 3.83], [0.8, 0.68, 5.43], [7.06, 4.32, 3.11], [9.99, 0.73, 7.56], [9.43, 3.85, 7.56], [6.58, 6.07, 0.87], [6.06, 0.05, 1.08], [2.25, 5.56, 9.54], [5.69, 4.57, 7.46], [7.58, 6.63, 8.36], [9.02, 1.98, 5.05], [9.66, 10.07, 4.52], [0.78, 4.53, 0.59], [3.86, 9.73, 7.74], [8.07, 1.69, 10.81], [7.31, 1.78, 2.54], [7.82, 8.54, 0.58], [2.2, 8.02, 10.32], [1.7, 2.78, 8.02], [6.01, 3.64, 0.58], [1.14, 6.19, 6.25], [7.6, 1.77, 8.15], [0.89, 9.44, 8.1], [9.7, 2.56, 2.22], [9.33, 10.02, 9.75], [0.02, 2.35, 9.99], [5.1, 9.18, 2.77], [2.56, 1.94, 10.86], [9.15, 5.24, 1.92], [3.21, 1.37, 5.49], [7.55, 5.46, 5.69], [2.76, 7.71, 3.55], [4.84, 7.3, 8.36], [4.08, 9.78, 5.12], [1.11, 5.93, 2.89], [1.29, 10.16, 2.76], [6.82, 10.4, 6.54], [0.04, 7.62, 0.81], [7.89, 7.8, 3.16], [3.8, 4.6, 3.77], [1.27, 9.01, 5.42], [1.23, 10.41, 10.72], [3.99, 10.59, 10.2], [9.0, 9.11, 6.9], [4.96, 8.17, 0.13], [10.52, 7.14, 9.02], [4.57, 1.43, 7.91], [3.85, 6.56, 5.81], [9.4, 7.36, 4.95], [9.46, 10.7, 1.76], [1.38, 2.77, 2.9], [5.72, 1.61, 5.03], [9.95, 4.68, 4.38], [3.65, 5.61, 1.08], [4.77, 2.64, 2.56], [3.92, 3.6, 9.42], [8.57, 4.19, 10.39], [2.08, 3.85, 5.26], [6.72, 10.28, 9.41], [6.29, 7.93, 5.6], [5.55, 6.58, 3.2]]}}, "density": {"method": "The volume that VASP's r²SCAN+rVV10 gave after the learned potential's quench.", "known_error": "It was 4% from the measured density (root mean square) in 45 oxide glasses and dense films.", "g_per_cm3": 8.43}, "thermal_conductivity": {"method": "Calculated by the harmonic theory of Allen and Feldman, in r²SCAN+rVV10 without spin, by our plane-wave PAW DFT code. That relaxed the cell's atoms again at its volume, to 0.003 eV/Å, and found its force constants by perturbation theory, at 500 eV and Γ. They were interpolated to 4×4×4 wavevectors, with the long-ranged forces of the Born charges. A mode's diffusivity sums its couplings to the others by the heat flux, and we gave that sum's delta function a Gaussian's standard deviation of 1 meV, which is four spacings of the lower half of the modes. The modes have Bose–Einstein statistics, and the structure is frozen at every temperature. Anharmonicity, the long free paths of sound waves, any electrons' heat and a film's interfaces are left out.", "known_error": "It usually reads low, and it failed its check on films. For about 55 bulk oxide glasses at room temperature, it gave a median 0.8 of the measured value, and 0.65 to 1.1 for eight in ten. About a quarter of those were measured as diffusivities, which we multiplied by our own heat capacities. For 19 oxide and nitride films the median was 0.8 too, but that range was 0.5 to 1.6, and it predicted the changes between one laboratory's films no better than assuming none. In–Zn and In–Ga–Zn oxides read 0.45 to 0.75, and no oxide of Hf or Zr could be checked. Other temperatures are nearly unchecked, and the cold values can be much lower still, as Si₃N₄'s was at 100 K.", "at_300_k_w_per_m_k": 0.813, "along_x_y_and_z_at_300_k_w_per_m_k": [0.816, 0.837, 0.784], "by_temperature_w_per_m_k": {"100 K": 0.429, "150 K": 0.579, "200 K": 0.686, "250 K": 0.761, "300 K": 0.813, "400 K": 0.875, "500 K": 0.908, "600 K": 0.928}}, "dielectric_response": {"method": "Perturbation theory in r²SCAN+rVV10 by our DFT code, on a shifted 2×2×2 mesh, with the ions' part from the harmonic modes at Γ. One soft mode can dominate that part in a cell.", "known_error": "These weren't themselves checked against measurements. In 356 oxide cells both constants were a median 2% above those of a method in VASP, whose static constant erred by about 25% against measured oxides. That one was 1.6 to 1.8 times too high for five of nine films with much La or Zr, and only 0.4 to 0.6 of the four highest measured constants, those of Nb₂O₅, SrTa₂O₆, LaLuO₃ and a bismuth borate.", "electronic_dielectric_constant": 4.4, "static_dielectric_constant": 24.2, "mean_born_charges_e": {"Hf": 4.92, "La": 4.25, "O": -2.57}}, "run_times": ["r²SCAN+rVV10 relaxation, perturbation theory with a field and Allen–Feldman sums in our DFT code (96 atoms): 796 s on 16 vCPUs (AMD EPYC)."]}